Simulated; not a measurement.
{"formula": "AmOBr", "space_group": "P4/nmm", "property": "magnetic ground state among collinear orders", "method": {"name": "r²SCAN+rVV10", "program": "dft", "known_error": "On compounds of Ce, Yb and the actinides in our tests, it told rightly whether a magnet has a net moment or is an antiferromagnet in 29 of 41, and gave moments to 30 of 43 that have no magnetic order."}, "notes": ["The moments are spins alone, and a site's is that within a sphere whose radius is about 0.4 of its atom's shortest bond.", "The values with spin–orbit coupling rest on a further run, with no atom moved and the spins started along c. All the others leave it out.", "The polarisation is averaged over about 0.1 eV.", "Nearly all the compounds of Am from which the hull is built are copies of like elements' compounds, so a missing competing phase is likelier than usual.", "A partly filled 5f shell has several states in r²SCAN, and a calculation can end in one that is up to 0.1 eV per atom above the lowest, with another gap and another ranking of the magnetic orders. In our tests against measurement, r²SCAN bound trivalent americium too weakly, by about 0.8 eV for each Am atom, and tetravalent by 0.4. So it can make americium divalent where it really isn't.", "The moments on americium are the spins alone, without the orbital moment. In trivalent americium, the usual kind, the orbital moment cancels the spin, so americium may really have no moment.", "r²SCAN+rVV10 can give a metal moments that are too large, or that the real one lacks, and can choose the wrong order."], "caution": "Some of these results are doubtful; see the notes after them.", "values": {"magnetic_order": "ferromagnetic", "kind_of_order_is_decided_in_this_method": false, "net_moment_μB_per_formula_unit": 6.0, "magnetisation_T": 1.13, "site_moments_μB": {"Am": 5.42, "O": -0.07}, "spin_polarisation_at_fermi_level_percent": 100, "whole_band_gap_of_the_insulating_spin_eV": 4.13, "with_spin_orbit": {"sizes_of_spin_moments_μB": {"Am": 5.24}, "net_spin_moment_μB_per_formula_unit": 5.84}, "without_it_on_the_same_k_points": {"sizes_of_spin_moments_μB": {"Am": 5.42}, "net_spin_moment_μB_per_formula_unit": 6.0}, "list_of_orders": [{"order": "parallel spins", "energy_meV_per_magnetic_atom": 0}, {"order": "spins opposed in none of the Am–Am pairs at 3.70 Å, none at 3.94 Å and all at 6.17 Å", "energy_meV_per_magnetic_atom": 0.7}, {"order": "spins opposed in 1/4 of the Am–Am pairs at 3.70 Å, 1/4 at 3.94 Å and 3/4 at 6.17 Å", "energy_meV_per_magnetic_atom": 8.3}, {"order": "spins opposed in all of the Am–Am pairs at 3.70 Å, none at 3.94 Å and none at 6.17 Å", "energy_meV_per_magnetic_atom": 9.6}]}, "structure": {"origin_choice": 2, "cell": {"a": 3.941, "c": 7.945}, "sites": [["Am", "2c", 0.25, 0.25, 0.1536], ["O", "2a", 0.75, 0.25, 0], ["Br", "2c", 0.25, 0.25, 0.6502]], "relaxed_in": "r²SCAN+rVV10", "starting_structure": "a measured one from the Crystallography Open Database"}, "ground_state": {"method": "r²SCAN+rVV10", "program": "dft", "energy_above_hull_meV_per_atom": 0}, "notes_on_the_results": {"notes": ["By their coarse meshes of k-points, the list's energies can be several meV off.", "The magnetic order is undecided, since the lowest states are too close to rank with confidence. One of them has opposed spins and no net moment, and the values are for another.", "This is the lowest state found from seven collinear starts. The list's distances and energies, per Am, are from rougher runs with fewer k-points, on the structure relaxed from parallel spins. With the full k-points, and relaxed only where that promised a gain, the best other state lies 0.7 meV per Am higher. The list leaves out further states, from +10.1 up.", "It is a half-metal, with its gap in the minority spin. r²SCAN puts the filled 5f levels of americium too high and the empty ones too low, which can close a gap, and then makes its magnetic order and spin polarisation unreliable. Such salts are usually insulators, so the real crystal may well have a gap.", "Spin–orbit coupling takes the ground state's density of states at the Fermi level from 0.33 to 1.19 per eV per atom. So large a change may come from a sharp peak, and is then unreliable."]}}